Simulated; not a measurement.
{"material": "amorphous La₄₄Hf₂₈Sr₂₈ oxide", "nominal_atomic_percent": {"Hf": 11.2, "La": 17.6, "O": 60.0, "Sr": 11.2}, "how_its_cells_were_made": "The learned potential PET-MAD-S 1.6 cooled 6 melts of about 102 atoms (starting temperature 4400 to 4500 K) at 97 to 99 K/ps, with its pressure corrected to DFT's, to 45% of their starting temperature, and then to 300 K in a few ps. VASP, in r²SCAN+rVV10 without spin, then relaxed each glass's atoms and volume at 0 K. Springs kept the hot anions from pairing. So fast a quench leaves more disorder than a real glass has, and the composition may really crystallise or unmix.", "cell": "Number 1 of 6. One cell's values scatter about the glass's.", "atoms_in_the_cell": {"Hf": 11, "La": 18, "O": 60, "Sr": 11}, "structure": {"method": "A learned potential's quench, last relaxed in r²SCAN+rVV10 by our DFT code.", "cubic_cell_side_angstrom": 11.721, "positions_angstrom": {"Hf": [[3.93, 4.56, 10.99], [6.12, 10.96, 4.49], [4.77, 11.17, 9.11], [4.87, 5.12, 2.08], [11.57, 9.2, 5.99], [8.67, 5.39, 9.41], [11.02, 6.03, 3.45], [5.0, 2.1, 1.88], [1.75, 1.59, 11.25], [7.82, 0.72, 2.64], [11.36, 8.27, 0.17]], "La": [[2.55, 2.95, 8.13], [7.58, 10.33, 0.02], [2.2, 7.25, 8.67], [4.03, 9.34, 6.44], [10.04, 8.6, 8.87], [1.41, 11.25, 8.27], [9.68, 2.87, 0.99], [11.23, 5.63, 6.86], [8.96, 9.18, 3.94], [0.11, 11.12, 2.37], [8.08, 4.67, 4.13], [2.29, 7.1, 1.76], [10.91, 0.86, 5.53], [7.3, 7.46, 6.81], [6.34, 2.34, 7.12], [8.59, 6.5, 1.01], [7.96, 11.03, 7.44], [10.11, 2.35, 8.75]], "O": [[3.59, 11.71, 7.43], [10.65, 4.56, 9.06], [1.7, 9.84, 6.16], [9.28, 6.54, 7.78], [9.99, 7.05, 10.69], [3.96, 7.11, 6.86], [9.89, 9.44, 0.92], [1.4, 7.25, 11.07], [4.87, 6.12, 0.37], [0.96, 9.14, 1.47], [3.28, 1.46, 1.22], [2.77, 4.81, 1.05], [6.59, 9.04, 5.03], [6.58, 0.99, 0.94], [8.89, 1.44, 6.96], [1.04, 11.67, 0.37], [11.37, 6.71, 1.51], [7.86, 3.75, 8.6], [10.29, 4.79, 4.97], [1.75, 5.04, 7.4], [0.31, 2.72, 0.64], [3.86, 8.72, 1.2], [2.22, 3.51, 10.43], [6.87, 10.39, 2.51], [3.06, 0.44, 10.08], [3.82, 6.05, 9.68], [9.15, 8.99, 6.38], [11.29, 7.61, 4.74], [5.69, 0.96, 3.41], [0.87, 1.1, 3.82], [8.24, 11.56, 4.42], [0.04, 9.51, 10.23], [6.11, 0.27, 6.16], [6.27, 0.79, 8.87], [1.19, 5.4, 3.67], [0.42, 1.3, 9.71], [4.19, 3.18, 6.51], [5.33, 3.57, 0.58], [8.55, 4.6, 11.31], [9.88, 4.71, 2.29], [5.29, 10.42, 10.94], [6.81, 5.42, 5.97], [4.19, 10.5, 4.23], [8.71, 10.37, 9.62], [9.18, 1.73, 10.64], [10.98, 10.79, 7.26], [3.19, 9.41, 8.93], [7.02, 6.58, 9.16], [0.99, 1.52, 6.84], [4.27, 3.46, 3.18], [5.87, 9.75, 8.04], [10.93, 10.44, 4.45], [9.56, 0.45, 1.69], [6.73, 5.62, 2.47], [4.8, 3.47, 9.46], [8.06, 2.63, 2.91], [7.1, 8.23, 0.54], [8.94, 6.97, 3.42], [0.13, 7.84, 7.53], [4.06, 6.48, 3.28]], "Sr": [[5.28, 5.28, 7.97], [4.47, 10.88, 1.61], [1.67, 3.22, 2.59], [6.82, 2.52, 10.61], [2.39, 9.81, 11.23], [5.79, 8.06, 2.66], [3.23, 5.31, 5.25], [10.55, 11.51, 11.0], [5.34, 7.88, 10.58], [3.09, 0.91, 5.21], [0.33, 5.01, 11.18]]}}, "density": {"method": "The volume that VASP's r²SCAN+rVV10 gave after the learned potential's quench.", "known_error": "It was 4% from the measured density (root mean square) in 45 oxide glasses and dense films.", "g_per_cm3": 6.59}, "thermal_conductivity": {"method": "Calculated by the harmonic theory of Allen and Feldman, in r²SCAN+rVV10 without spin, by our plane-wave PAW DFT code. That relaxed the cell's atoms again at its volume, to 0.003 eV/Å, and found its force constants by perturbation theory, at 500 eV and Γ. They were interpolated to 4×4×4 wavevectors, with the long-ranged forces of the Born charges. A mode's diffusivity sums its couplings to the others by the heat flux, and we gave that sum's delta function a Gaussian's standard deviation of 0.83 meV, which is four spacings of the lower half of the modes. The modes have Bose–Einstein statistics, and the structure is frozen at every temperature. Anharmonicity, the long free paths of sound waves, any electrons' heat and a film's interfaces are left out.", "known_error": "It usually reads low, and it failed its check on films. For about 55 bulk oxide glasses at room temperature, it gave a median 0.8 of the measured value, and 0.65 to 1.1 for eight in ten. About a quarter of those were measured as diffusivities, which we multiplied by our own heat capacities. For 19 oxide and nitride films the median was 0.8 too, but that range was 0.5 to 1.6, and it predicted the changes between one laboratory's films no better than assuming none. In–Zn and In–Ga–Zn oxides read 0.45 to 0.75, and no oxide of Hf or Zr could be checked. Other temperatures are nearly unchecked, and the cold values can be much lower still, as Si₃N₄'s was at 100 K.", "at_300_k_w_per_m_k": 0.723, "along_x_y_and_z_at_300_k_w_per_m_k": [0.703, 0.783, 0.682], "by_temperature_w_per_m_k": {"100 K": 0.423, "150 K": 0.55, "200 K": 0.633, "250 K": 0.687, "300 K": 0.723, "400 K": 0.764, "500 K": 0.786, "600 K": 0.799}}, "dielectric_response": {"method": "Perturbation theory in r²SCAN+rVV10 by our DFT code, on a shifted 2×2×2 mesh, with the ions' part from the harmonic modes at Γ. One soft mode can dominate that part in a cell.", "known_error": "These weren't themselves checked against measurements. In 356 oxide cells both constants were a median 2% above those of a method in VASP, whose static constant erred by about 25% against measured oxides. That one was 1.6 to 1.8 times too high for five of nine films with much La or Zr, and only 0.4 to 0.6 of the four highest measured constants, those of Nb₂O₅, SrTa₂O₆, LaLuO₃ and a bismuth borate.", "electronic_dielectric_constant": 4.0, "static_dielectric_constant": 23.3, "mean_born_charges_e": {"Hf": 4.68, "La": 4.04, "O": -2.53, "Sr": 2.49}}, "run_times": ["r²SCAN+rVV10 relaxation, perturbation theory with a field and Allen–Feldman sums in our DFT code (100 atoms): 867 s on 16 vCPUs (AMD EPYC)."]}